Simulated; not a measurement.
{"formula": "Bi3Ga5O12", "space_group": "Ia-3d", "property": "point defect", "of": {"defect": "F on O's site"}, "method": {"name": "r²SCAN supercell at one k-point, searched from several starting structures in PBEsol, corrected for its size, and set against HSE06's band edges", "program": "VASP 6.6.1, with our DFT code for the band edges and the permittivity, and pydefect 0.10.1 for the correction"}, "notes": ["Charges from +1 to −1 were calculated, in a supercell of 80 atoms whose images lie 10.9 Å apart. There, at one mean-value k-point, away from Γ, VASP relaxed twelve defect structures with PBEsol, and then, with r²SCAN, the best at each charge that the defect held. A relaxation stops, often at its first step in the second functional, once it is predicted to gain under 4 meV more in the first or 8 meV in the second, and that gain is counted. One that runs out of steps may have up to 50 meV left. The size correction (after Kumagai and Oba) uses a static permittivity of 54.", "Only the nearest neighbours are listed, so longer bonds may be left out. In such a compound of Bi, HSE06's gap may be too wide as well as too narrow, and the levels' depths err with it. The edges' error also passes into the formation energies of charged states, and of those with a shallow or localised carrier.", "The remaining notes are on the crystal's structure and ground state.", "With spin–orbit coupling a gap in r²SCAN is usually too narrow, so it needn't be nearer the real one than the gap without."], "caution": "Some of these results are doubtful; see the notes after them.", "structure": {"cell": {"a": 12.534}, "sites": [["Bi", "24c", 0.125, 0, 0.25], ["Ga", "16a", 0, 0, 0], ["Ga", "24d", 0.375, 0, 0.25], ["O", "96h", 0.0311, 0.0514, 0.6478]], "relaxed_in": "r²SCAN", "starting_structure": "a calculated one from the Alexandria database"}, "values": {"host_band_gap_eV": 4.41, "stable_charges": [1, -1], "further_charges_may_be_stable": true, "transition_levels": [{"charges": "+1/-1", "above_valence_band_eV": 3.63, "below_conduction_band_eV": 0.77}], "formation_energy_with_fermi_level_at_valence_band_top_eV": {"+1": -1.35, "-1": 5.92}, "formation_energy_with_fermi_level_in_mid_gap_eV": 0.86, "growth_for_these_energies": {"favours_the_defect": "most", "chemical_potentials_from_elements_at_0_K_eV": {"F": -3.69, "O": -2.14}, "in_equilibrium_with": ["the phases into which the crystal would decompose, in its place", "elemental Bi", "solid Bi₂O₃ from the Materials Project", "solid BiOF from the Materials Project"]}}, "ground_state": {"method": "r²SCAN", "program": "our DFT code", "energy_above_hull_meV_per_atom": 25, "magnetic_order": "none"}, "notes_on_the_results": {"notes": ["Aligned by the mean electrostatic potential, HSE06's valence-band top lies 0.55 eV below r²SCAN's, and its conduction-band bottom 0.21 eV above r²SCAN's, whose gap is 3.65 eV with the supercell's settings. These values leave out spin–orbit coupling, which narrows the ground state's gap by 0.59 eV. Unless it is said below, a deep level stays put while those edges move, so its depth changes by that edge's shift.", "The level (+1/−1) is where those two charges cross, but the charge 0 may be stable between them, since the search for a trapped electron found only one that has at most a quarter of its orbital on any one atom, and whose depth this method can't give. Such a carrier can still be a small polaron that one atom shares with its neighbours. By r²SCAN or r²SCAN+rVV10, with the self-interaction taken out, most that we examined had over two thirds of their orbital on seven atoms. The charge of −1 may not be stable at all, since the state at a charge of 0 may lie lower.", "At a charge of +1, it has 2 Ga at 1.92 to 2.17 Å, where O had 2 Ga at 1.86 to 2.00 Å and 1 Bi at 2.43 Å (of which 1 Bi is now 2.65 Å away). At a charge of −1, it has 3 Ga at 2.02 to 2.37 Å and 1 O at 2.35 Å, where O had 2 Ga at 1.86 to 2.00 Å and 1 Bi at 2.43 Å (of which 1 Bi is now 3.26 Å away), and lies 1.0 Å off the site.", "These energies put the crystal 25 meV per atom above its competing phases of other formulas, which is within the functional's error, so it is taken as level with them, which narrows the chemical potentials' range or fixes them.", "These further numbers aren't settled. A state at a charge of 0 isn't counted, since a carrier might trap itself more deeply. If it is counted, then by r²SCAN's own states, at +1, 0 and −1, the metastable (+1/0) lies 0.29 eV below the conduction-band bottom. At a charge of 0 the search for a trapped electron found one that is bound by 0.59 eV, but only 24% of it lies on its leading atom. The distortion that traps the electron costs 1.56 eV, so that its light would peak at 2.26 eV.", "F₂ and O₂ are taken as no richer than at 1000 K and 1 bar, and all else is at 0 K. With the Fermi level less than 1.35 eV above the valence-band top its energy is below zero, so it would form until it had pushed the Fermi level back.", "The remaining notes are on the crystal's structure and ground state.", "The ground state's band edges weren't searched for again with spin–orbit coupling, so its gap with that may be too wide.", "Without spin–orbit coupling, a wide gap in r²SCAN of an oxide of Bi is typically within about 10% of the measured edge of absorption."], "on_the_method": {"known_error": "Twenty donors' levels were 0.15 eV from measured ones on average, but the seven deeper than 0.1 eV were 0.4 off and the worst 1.4; formation energies were 0.5 eV off for Schottky and Frenkel pairs, nearly all in halides, and a like calculation of neutral oxygen vacancies was 0.8 eV off."}}, "run_times": {"this_property": ["Our DFT code, r²SCAN single point (80 atoms, 3×3×3 k-mesh): 11 s on 16 vCPUs (AMD EPYC).", "Our DFT code, HSE06 single point with band energies (80 atoms, 2×2×2 k-mesh, bands at 2 k-points): 6.7 min on 32 vCPUs (Intel Xeon).", "Our DFT code, r²SCAN single point with band energies (80 atoms, 3×3×3 k-mesh, bands at 4 k-points): 14 s on 16 vCPUs (AMD EPYC).", "Our DFT code, r²SCAN DFPT Γ-point phonons, permittivity and Born charges with their ground state (80 atoms, 3×3×3 k-mesh, further k-points of its own for the field's response): 8.0 min on 16 vCPUs (AMD EPYC).", "pydefect, finite-size charge corrections, 15 runs: 2 to 3 s each on 4 vCPUs (AMD EPYC), summing to 33 s.", "Its runs, timed or not, include those on the perfect crystal, and any on an element, but not those behind its hull of competing phases."]}}